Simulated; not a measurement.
{"formula": "NaAgSnBr6", "space_group": "P312", "property": "Bader charges", "method": {"name": "r²SCAN+rVV10, with Bader's analysis of the density", "program": "our DFT code", "known_error": "In our tests on over 100 crystals, our DFT code's and VASP's mean charges of an element differed by 0.01 e in the median, and by about 0.3 e at most, in perchlorates, where our DFT code's match a calculation with all the electrons."}, "notes": ["A Bader charge is not an oxidation state: in a salt it's usually smaller, and in an alloy it also counts how the atoms share the space.", "Our own script averages the atoms' charges, and gives any maximum of the density on a bond between two like atoms of a non-metal or metalloid to those atoms.", "The values leave out spin–orbit coupling.", "The remaining notes are on the crystal's structure and ground state.", "r²SCAN+rVV10 puts Cu's and Ag's filled d levels too high, so such a compound's gap is typically 1 to 2 eV too narrow, and can close."], "structure": {"cell": {"a": 6.965, "c": 6.384}, "sites": [["Na", "1a", 0, 0, 0], ["Ag", "1d", "1/3", "2/3", 0.5], ["Sn", "1f", "2/3", "1/3", 0.5], ["Br", "6l", 0.3632, 0.0216, 0.7389]], "relaxed_in": "r²SCAN+rVV10", "starting_structure": "a calculated one from the Alexandria database"}, "values": {"mean_charges_e": {"Na": 0.88, "Ag": 0.54, "Sn": 1.81, "Br": -0.54}, "mean_basin_volumes_Å3": {"Na": 10.0, "Ag": 19.6, "Sn": 14.7, "Br": 37.0}}, "ground_state": {"method": "r²SCAN+rVV10", "program": "our DFT code", "energy_above_hull_meV_per_atom": 37, "magnetic_order": "none"}, "run_times": {"this_property": ["Our DFT code, r²SCAN+rVV10 single point with Bader charges (9 atoms, 150 k-points): 42 s on 4 vCPUs (Intel Xeon)."]}}